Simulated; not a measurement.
{"formula": "MgZnO2", "space_group": "R-3m", "property": "dielectric response", "method": {"name": "r²SCAN perturbation theory, at 0 K", "program": "dft", "known_error": "In our tests against measurements, in r²SCAN, electronic permittivities of main-group and closed-shell compounds were typically 4% too high (65 crystals), and static ones under 20 were 4% off (85, mostly measured at room temperature)."}, "notes": ["The indices and the reflectance, at normal incidence, hold well below the gap and above the vibrations, and the polarisability is by Clausius and Mossotti's relation. A single permittivity is a mean over directions, and the single index and the reflectance follow from the mean electronic permittivity. The principal indices are listed lowest first, and the birefringence is their spread.", "Tensors have x along a and y in the plane of a and b, and a Born tensor is that of the atom at its site's listed position, with a row for each direction of the field.", "The listed frequencies are harmonic, at Γ and transverse, with each degenerate set given once. Stability away from Γ wasn't calculated.", "The remaining notes are on the crystal's structure and ground state.", "The gap in r²SCAN is typically 20 to 30% too narrow, by our tests."], "values": {"static_permittivity": 15.7, "electronic_permittivity": 3.71, "ionic_permittivity": 12.0, "refractive_index": 1.93, "principal_refractive_indices": [1.914, 1.931, 1.931], "birefringence": 0.017, "reflectance_below_the_gap": 0.1, "electronic_polarisability_Å3_per_formula_unit": 4.31, "static_permittivity_tensor": [[16.5, 0, 0], [0, 16.5, 0], [0, 0, 14.0]], "electronic_permittivity_tensor": [[3.73, 0, 0], [0, 3.73, 0], [0, 0, 3.66]], "born_charges_e": [{"site": "Mg", "mean": 2.12, "tensor": [[2.01, 0, 0], [0, 2.01, 0], [0, 0, 2.32]]}, {"site": "Zn", "mean": 2.23, "tensor": [[2.35, 0, 0], [0, 2.35, 0], [0, 0, 1.98]]}, {"site": "O", "mean": -2.17, "tensor": [[-2.18, 0, 0], [0, -2.18, 0], [0, 0, -2.15]]}], "infrared_active_frequencies_cm-1": [167, 302, 356, 439], "permittivity_that_each_adds": [3.53, 2.92, 5.01, 0.54], "other_optical_frequencies_cm-1": [306, 557], "highest_polar_longitudinal_frequency_cm-1": 657}, "structure": {"cell": {"a": 3.001, "c": 14.626}, "sites": [["Mg", "3a", 0, 0, 0], ["Zn", "3b", 0, 0, 0.5], ["O", "6c", 0, 0, 0.2523]], "relaxed_in": "r²SCAN", "starting_structure": "a calculated one from the Alexandria database"}, "ground_state": {"method": "r²SCAN", "program": "dft", "energy_above_hull_meV_per_atom": 50, "magnetic_order": "none"}, "notes_on_the_results": {"notes": ["Of the 12.0 that the ions add to the mean permittivity, 5.01 comes from the vibration at 356 cm⁻¹ (kinetic energy 51% O and 49% Mg), 3.53 from that at 167 cm⁻¹ (46% Zn, 31% Mg and 23% O) and 2.92 from that at 302 cm⁻¹ (69% O and 31% Zn). The polar vibrations' mean frequency, weighted by what each adds and taken over inverse squares, is 244 cm⁻¹.", "The lowest optical vibration's kinetic energy is 46% Zn, 31% Mg and 23% O, and the highest one's 100% O.", "The structure's symmetry forbids piezoelectricity."]}, "run_times": {"this_property": ["r²SCAN DFPT Γ-point phonons, permittivity and Born charges with their ground state (4 atoms, 256 k-points, further k-points of its own for the field's response): 10 s on 4 vCPUs (AMD EPYC)."]}}